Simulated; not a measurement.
{"formula": "Y3Pd3Zn8", "space_group": "Immm", "property": "electric field gradients and quadrupole couplings", "method": {"name": "r²SCAN", "program": "our DFT code", "known_error": "In our tests on 74 crystals, 83 quadrupole couplings of various elements lay typically 10% from the measured ones, and within 25% four times in five, though small ones can be far off."}, "notes": ["The gradients are for atoms at rest. Vzz is the tensor's principal value of largest size. A coupling is the size of eQVzz/h, for the isotope's tabulated quadrupole moment Q (Stone, IAEA, INDC(NDS)-0833, 2021). A site's number counts its element's sites in the structure's order."], "caution": "Some of these results are doubtful; see the notes after them.", "values": {"sites": {"Y1": {"Vzz_1e21_V_per_m2": -4.57, "asymmetry": 0.21}, "Y2": {"Vzz_1e21_V_per_m2": -4.2, "asymmetry": 0.49}, "Pd1": {"Vzz_1e21_V_per_m2": -4.31, "asymmetry": 0.56, "isotope": "105Pd", "quadrupole_coupling_size_MHz": 68.8, "highest_NQR_line_MHz": 19.6}, "Pd2": {"Vzz_1e21_V_per_m2": -6.85, "asymmetry": 0.86, "isotope": "105Pd", "quadrupole_coupling_size_MHz": 109, "highest_NQR_line_MHz": 29.6}, "Zn1": {"Vzz_1e21_V_per_m2": 2.86, "asymmetry": 0.56, "Vzz_axis": "at 71° to its shortest bond (to Zn)", "isotope": "67Zn", "quadrupole_coupling_size_MHz": 8.44, "highest_NQR_line_MHz": 2.4}, "Zn2": {"Vzz_1e21_V_per_m2": -4.99, "asymmetry": 0.05, "Vzz_axis": "towards a neighbouring Pd", "isotope": "67Zn", "quadrupole_coupling_size_MHz": 14.7, "highest_NQR_line_MHz": 4.42}}}, "structure": {"cell": {"a": 4.189, "b": 9.094, "c": 12.888}, "sites": [["Y", "2a", 0, 0, 0], ["Y", "4i", 0, 0, 0.3246], ["Pd", "2d", 0.5, 0, 0.5], ["Pd", "4h", 0, 0.232, 0.5], ["Zn", "8l", 0, 0.2751, 0.1253], ["Zn", "8l", 0, 0.3608, 0.32]], "relaxed_in": "r²SCAN", "starting_structure": "a calculated one from the Alexandria database"}, "ground_state": {"method": "r²SCAN", "program": "our DFT code", "energy_above_hull_meV_per_atom": 30, "magnetic_order": "none"}, "notes_on_the_results": {"notes": ["The gradient at Pd1 and Pd2 is what is left of large parts that cancel. In our repeats of gradients over 0.3 × 10²¹ V/m² that passed our other checks, our DFT code's and VASP's sizes differed by over a quarter at 3 of 36 sites of Pd and 12 of 55 of Pt.", "At Y1, Y2, Pd1 and Pd2, a coarser mesh of k-points may change the gradient by up to a quarter, or by 0.04 × 10²¹ V/m² where it is small.", "Where the asymmetry is near 1, Vzz's sign and axis say little."]}, "run_times": {"this_property": ["Our DFT code, r²SCAN single point with electric field gradients, 2 runs (14 atoms): 11 s (400 k-points) and 24 s (768 k-points) on 16 vCPUs (AMD EPYC)."]}}